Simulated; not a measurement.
{"formula": "MgPd4PtSb", "space_group": "P4/mmm", "property": "optical response and colour of a metal", "method": {"name": "r²SCAN", "program": "dft", "known_error": "In our tests on 21 metals, its reflectance near 633 nm missed the measured one by 4 percentage points in the median, but by 19 to 28 in copper, TiN and AuAl₂, and in an earlier test by 38 in VN."}, "notes": ["The spectrum is that of independent particles, without local fields or spin–orbit coupling. The free electrons' damping isn't calculated, but taken as 0.1 eV. The transitions between bands are smeared by 0.1 eV, and their lifetimes, which would smooth peaks and dips, are left out.", "A reflectance is a flat surface's at normal incidence, and the colour is that of its mirror reflection in daylight. They and ε are means over polarisations. The film is free-standing and has that mean ε, and the sunlight is AM1.5G. The sphere is far smaller than the wavelength, and a value for a range is a mean over photon energy.", "The lowest plasmon is taken as the first energy at which ε₁ rises through zero with an ε₂ under 2, or under 5 if that zero is sharp."], "values": {"unscreened_plasma_energy_of_free_electrons_eV": 4.72, "least_unscreened_plasma_energy_over_polarisations_eV": 4.27, "polarisation_of_plasmon_and_onset": "along c", "lowest_plasmon_eV": null, "interband_onset_eV": null, "reflectance_percent": {"450 nm": 60, "550 nm": 62, "633 nm": 62, "650 nm": 63}, "permittivity_at_633_nm": {"ε1": -6.7, "ε2": 23}, "interband_ε2": {"0.5 eV": 41, "0.75 eV": 26, "1 eV": 28, "1.25 eV": 48, "1.5 eV": 34, "2 eV": 23, "3 eV": 11, "5 eV": 5.1}, "plasmonic_quality_−ε1/ε2_at_633_nm": 0.29, "colour_CIELAB": {"L*": 82, "a*": 1, "b*": 2, "C*": 2}, "sunlight_absorbed_by_an_opaque_piece_percent": 37, "daylight_through_a_10_nm_film_percent": 21, "width_of_hyperbolic_range_eV": 0.0, "absorption_of_a_small_sphere_in_water_um2_per_um3": {"400 to 700 nm": 16, "700 to 1350 nm": 3.9}, "mean_interband_ε2_from_800_to_2500_nm": 34}, "structure": {"cell": {"a": 4.004, "c": 7.364}, "sites": [["Mg", "1a", 0, 0, 0], ["Pd", "4i", 0, 0.5, 0.2649], ["Pt", "1c", 0.5, 0.5, 0], ["Sb", "1d", 0.5, 0.5, 0.5]], "relaxed_in": "r²SCAN", "starting_structure": "a calculated one from the Open Quantum Materials Database"}, "ground_state": {"method": "r²SCAN", "program": "dft", "energy_above_hull_meV_per_atom": 12, "magnetic_order": "none"}, "notes_on_the_results": {"notes": ["The free electrons' plasma energy is 4.72 eV (4.3 across c and 5.5 along c). The plasmon is given for light polarised along c, where the crystal conducts best. That polarisation's ε₁ first rises through zero at 0.93 eV, but with an ε₂ of 22 that is too damped to count as a plasmon. That polarisation has no plasmon up to 24 eV.", "Up to 8 eV, the mean ε₂ of the transitions between bands has local peaks of 42 at 0.5 eV and 49 at 1.3 eV. For light polarised along c, the ε₂ of the transitions between bands is already over 1 at 0.3 eV, the lowest energy that is looked at, so no onset is given.", "At 633 nm, depending on the polarisation, it reflects 61% across c and 64% along c, a contrast of 3 points.", "The absorption of a small sphere of it in water has no strong, clear peak between 0.5 and 5 eV, but rises to 86 μm² per μm³ by 5 eV. The sphere's plasmon needs ε₁ near −3.5 and a small ε₂.", "From 7.30 eV to 8 eV, the highest that is looked at, ε₁ is negative for one polarisation and positive for another, and that is the widest of several such stretches. But to count as hyperbolic it has to be larger in size than ε₂ in both, and no such range is 0.05 eV wide. Within that stretch it comes nearest at 7.88 eV, where ε is 0.57 + 2.9i across c and −0.57 + 2.9i along c."]}, "run_times": {"this_property": ["r²SCAN single point with independent-particle optics (7 atoms, 486 k-points, 119 bands, k·p interpolation between the k-points): 2.4 min on 4 vCPUs (AMD EPYC)."]}}